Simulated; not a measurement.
{"formula": "Na2ZrTeS2", "space_group": "C2/m", "property": "spin–orbit splittings at the band edges", "method": {"name": "r²SCAN with spin–orbit coupling", "program": "dft", "known_error": "In our tests on 11 semiconductors with no atom heavier than tellurium, r²SCAN's split-off energies were typically 5% under the measured ones (in Carrier and Wei, arXiv:cond-mat/0403409), while its gaps are usually too narrow, and its spin splittings have had only one test against measurement (Sakano et al., arXiv:1205.3005)."}, "notes": ["The bands, and so the gap, were made self-consistent with spin–orbit coupling, with no atom moved.", "The crystal has an inversion, which with time reversal keeps every level twofold, so no band's spins are split.", "Coordinates of k are in the reciprocal axes of the conventional cell.", "The remaining notes are on the crystal's structure and ground state.", "The gap in r²SCAN is typically 20 to 30% too narrow, by our tests."], "caution": "Some of these results are doubtful; see the notes after them.", "structure": {"cell": {"a": 6.869, "b": 12.365, "c": 7.406, "beta": 109.81}, "sites": [["Na", "2a", 0, 0, 0], ["Na", "2d", 0, 0.5, 0.5], ["Na", "4g", 0, 0.3239, 0], ["Zr", "4h", 0, 0.1854, 0.5], ["Te", "4i", 0.229, 0, 0.7361], ["S", "8j", 0.2392, 0.1836, 0.2902]], "relaxed_in": "r²SCAN", "starting_structure": "a calculated one from the Open Quantum Materials Database"}, "values": {"r²SCAN_gap_without_the_coupling_eV": 1.22, "r²SCAN_gap_with_the_coupling_eV": 1.15, "valence_top_at": "Γ", "conduction_bottom_at": "near k = (0.54, 0.25, −0.33)", "valence_spin_splitting_meV": 0, "valence_spin_splitting_coefficient_α_eV_Å": 0, "conduction_spin_splitting_meV": 0, "conduction_spin_splitting_coefficient_α_eV_Å": 0}, "ground_state": {"method": "r²SCAN", "program": "dft", "energy_above_hull_meV_per_atom": 36, "magnetic_order": "none"}, "notes_on_the_results": {"notes": ["Without the coupling, the valence edge at Γ has three levels within 822 meV. With it, the second pair of levels there lies 605 meV lower than the first, and the third 1.02 eV lower. The closest fit to one threefold level has a split-off energy of 471 meV. That doesn't count as a value, since levels so far apart may be unrelated, and fit by chance.", "Without the coupling, the conduction edge isn't a threefold level that lies clear of the other bands, so it gets no split-off energy."]}, "run_times": {"this_property": ["r²SCAN+SOC single point with band energies (12 atoms, 36 k-points, with a search for the band edges over many further k-points): 19 s on 16 vCPUs (Intel Xeon)."]}}